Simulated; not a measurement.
{"formula": "Sr3Al2TiO9", "space_group": "P-3m1", "property": "phonon spectrum", "method": {"name": "harmonic phonons by finite displacements in r²SCAN", "program": "The DFT code for the forces and phonopy 4.13 for the interpolation, with our own scripts for the force constants and sums", "known_error": "In our tests on crystals that r²SCAN makes magnetic metals, the highest optical frequency at Γ, without any longitudinal shift, was typically 4% from the measured one and at worst 19% (12 crystals), but it gave a stable ferromagnet (hcp Co) a large imaginary mode in two programs."}, "notes": ["The force constants are from frozen waves at 4 distinct wavevectors, on a superlattice that is at least 10 Å across.", "The electrons are smeared by 0.15 eV, which weakens any anomaly that comes from the Fermi surface.", "The sums over the modes are given whether or not the crystal survives to each temperature, and leave out anharmonicity, thermal expansion, the electrons' part and the spins' part.", "The k-points can move a metal's low modes far: in our tests a denser mesh raised one by half in one metal, and made a large imaginary one real in another.", "The spectrum is that of this magnetic state, and weak moments that the real metal lacks could hide an instability.", "An instability that the Fermi surface causes between the calculated wavevectors could be missed, as could a weak one to a uniform strain.", "The Debye temperature is that of a Debye spectrum with the same mean frequency, and can lie far from the usual one, which rests on the sound waves.", "The dispersion's lines are in the reciprocal axes of the conventional cell, and run from Γ up to the wave that doubles the primitive cell. A point with * is interpolated, which is least sure for the lowest branches, and can make a real mode imaginary.", "The remaining notes are on the crystal's structure and ground state.", "r²SCAN can give a metal moments that are too large, or that the real one lacks, and can choose the wrong order."], "caution": "Some of these results are doubtful; see the notes after them.", "structure": {"cell": {"a": 5.424, "c": 6.646}, "sites": [["Sr", "1a", 0, 0, 0], ["Sr", "2d", "1/3", "2/3", 0.3325], ["Al", "2d", "1/3", "2/3", 0.8362], ["Ti", "1b", 0, 0, 0.5], ["O", "3e", 0.5, 0, 0], ["O", "6i", 0.1691, 0.8309, 0.6701]], "relaxed_in": "r²SCAN", "starting_structure": "a calculated one from the Alexandria database"}, "values": {"has_imaginary_modes": false, "highest_frequency_cm-1": 773, "optical_frequencies_at_gamma_cm-1": [129, 132, 138, 138, 144, 144, 177, 183, 183, 184, 198, 198, 202, 209, 209, 228, 258, 258, 310, 310, 311, 339, 339, 339, 388, 388, 400, 424, 424, 426, 426, 441, 449, 476, 476, 541, 541, 597, 599, 599, 666, 759], "frequencies_at_zone_boundary_cm-1": {"A": [90, 90, 101, 101, 120, 127, 156, 156, 156, 159, 159, 159, 197, 197, 200, 214, 214, 233, 233, 262, 271, 291, 292, 330, 330, 344, 344, 373, 373, 380, 410, 410, 422, 454, 454, 454, 492, 492, 535, 535, 598, 598, 611, 638, 773], "M": [107, 114, 114, 114, 125, 126, 129, 132, 136, 169, 198, 206, 214, 234, 237, 243, 247, 261, 264, 284, 296, 306, 320, 343, 349, 349, 357, 363, 364, 384, 384, 400, 402, 412, 420, 455, 481, 491, 526, 558, 561, 589, 615, 635, 721], "L": [118, 121, 122, 122, 123, 130, 131, 140, 148, 192, 195, 196, 207, 209, 228, 238, 242, 243, 276, 281, 288, 318, 326, 337, 338, 351, 361, 361, 381, 393, 394, 403, 404, 407, 441, 446, 462, 510, 528, 541, 578, 580, 584, 635, 730]}, "dispersion_cm-1": {"(ζ, 0, 0)": {"ζ = 0": [0, 0, 0, 129, 132, 138, 138, 144, 144, 177, 183, 183, 184, 198, 198, 202, 209, 209, 229, 258, 258, 310, 310, 311, 339, 339, 339, 388, 388, 400, 424, 424, 426, 426, 441, 449, 476, 476, 541, 541, 597, 599, 599, 666, 759], "ζ = 1/4*": [73, 74, 108, 118, 125, 133, 134, 141, 143, 173, 191, 195, 196, 213, 218, 219, 234, 239, 250, 266, 272, 292, 318, 326, 336, 344, 351, 383, 389, 392, 400, 406, 411, 417, 445, 464, 467, 492, 530, 533, 588, 594, 607, 650, 742], "ζ = 1/2": [107, 114, 114, 114, 125, 126, 129, 132, 136, 169, 198, 206, 214, 234, 237, 243, 247, 261, 264, 284, 296, 306, 320, 343, 349, 349, 357, 363, 364, 384, 384, 400, 402, 412, 420, 455, 481, 491, 526, 558, 561, 589, 615, 635, 721]}, "(ζ, ζ, 0)": {"ζ = 0": [0, 0, 0, 129, 132, 138, 138, 144, 144, 177, 183, 183, 184, 198, 198, 202, 209, 209, 229, 258, 258, 310, 310, 311, 339, 339, 339, 388, 388, 400, 424, 424, 426, 426, 441, 449, 476, 476, 541, 541, 597, 599, 599, 666, 759], "ζ = 1/3*": [111, 111, 114, 119, 119, 119, 132, 132, 141, 206, 207, 207, 217, 217, 234, 236, 271, 271, 278, 278, 292, 308, 322, 322, 339, 343, 343, 369, 381, 381, 387, 387, 401, 442, 442, 446, 454, 504, 504, 569, 569, 575, 625, 625, 715], "ζ = 1/2": [107, 114, 114, 114, 125, 126, 129, 132, 136, 169, 198, 206, 214, 234, 237, 243, 247, 261, 264, 284, 296, 306, 320, 343, 349, 349, 357, 363, 364, 384, 384, 400, 402, 412, 420, 455, 481, 491, 526, 558, 561, 589, 615, 635, 721]}, "(0, 0, ζ)": {"ζ = 0": [0, 0, 0, 129, 132, 138, 138, 144, 144, 177, 183, 183, 184, 198, 198, 202, 209, 209, 229, 258, 258, 310, 310, 311, 339, 339, 339, 388, 388, 400, 424, 424, 426, 426, 441, 449, 476, 476, 541, 541, 597, 599, 599, 666, 759], "ζ = 1/4*": [52, 52, 88, 124, 124, 126, 146, 152, 152, 163, 171, 171, 189, 189, 195, 220, 220, 231, 234, 247, 247, 305, 317, 317, 330, 345, 345, 382, 382, 391, 410, 410, 428, 446, 446, 453, 482, 482, 539, 539, 599, 599, 602, 653, 767], "ζ = 1/2": [90, 90, 101, 101, 120, 127, 156, 156, 156, 159, 159, 159, 197, 197, 200, 214, 214, 233, 233, 262, 271, 291, 292, 330, 330, 344, 344, 373, 373, 380, 410, 410, 422, 454, 454, 454, 492, 492, 535, 535, 598, 598, 611, 638, 773]}}, "density_of_states": {"bin_width_cm-1": 40, "percent_of_modes": [0, 1, 7, 13, 5, 11, 9, 6, 8, 10, 8, 5, 3, 4, 5, 4, 0, 0, 2, 0]}, "mean_frequency_cm-1": 326, "mean_frequency_by_element_cm-1": {"Sr": 133, "Al": 366, "Ti": 232, "O": 392}, "debye_temperature_of_the_mean_frequency_K": 626, "widest_gap_cm-1": 49, "branch_groups": [{"branches": 44, "range_cm-1": [0, 666], "kinetic_energy_percent": {"O": 59, "Sr": 20, "Al": 14}}, {"branches": 1, "range_cm-1": [715, 773], "kinetic_energy_percent": {"O": 98}}], "zero_point_energy_meV_per_atom": 60.7, "vibrational_free_energy_meV_per_atom": {"50 K": 61, "100 K": 59, "200 K": 50, "298 K": 34, "600 K": -55, "1000 K": -228}, "vibrational_entropy_J_per_K_mol_atoms": {"50 K": 0.9, "100 K": 4.3, "200 K": 12.7, "298 K": 19.9, "600 K": 35.3, "1000 K": 47.5}, "isochoric_heat_capacity_J_per_K_mol_atoms": {"50 K": 2.5, "100 K": 8.1, "200 K": 16.1, "298 K": 19.9, "600 K": 23.5, "1000 K": 24.4}, "isochoric_specific_heat_at_298_K_J_per_g_K": 0.588, "mean_on_site_force_constant_N_per_m": {"Sr": 98, "Al": 228, "Ti": 163, "O": 167}, "rms_displacement_along_one_axis_at_298_K_Å": {"Sr": 0.075, "Al": 0.06, "Ti": 0.066, "O": 0.077}, "rms_displacement_along_one_axis_at_0_K_Å": {"Sr": 0.039, "Al": 0.044, "Ti": 0.041, "O": 0.057}, "rms_displacement_by_axis_at_298_K_Å": {"Sr": {"c": 0.075, "perpendicular to c": 0.075}, "Al": {"c": 0.059, "perpendicular to c": 0.06}, "Ti": {"c": 0.064, "perpendicular to c": 0.066}, "O": {"c": 0.077, "perpendicular to c": 0.077}}}, "ground_state": {"method": "r²SCAN", "program": "dft", "energy_above_hull_meV_per_atom": 59, "magnetic_order": "ferromagnetic", "kind_of_order_is_decided_in_this_method": false}, "notes_on_the_results": {"notes": ["The zone's boundary is listed only where a wave doubles the cell. The softest mode there has 70% of its kinetic energy on Sr, 15% on Ti and 13% on O, and moves the atoms mostly perpendicular to c. Sr moves furthest.", "It's calculated as a metal, without LO–TO splitting, so if the real crystal has a gap, the top of each band of modes may be too low.", "The forces are those of its calculated ferromagnetic order at 0 K.", "The remaining notes are on the crystal's structure and ground state.", "The magnetic order is undecided, since the lowest states are too close to rank with confidence.", "The ground state's Fermi level lies about 0.7 eV below a gap of about 3.1 eV, with 2 holes between them for every 15 atoms. The crystal's carriers and moments are those of holes in its anions' p bands. A functional without exact exchange spreads such holes too far, and so can a hybrid on the same symmetric structure. A real crystal would probably trap them, on single anions or in bonds between two, and not be a magnetic metal."]}, "run_times": {"this_property": ["r²SCAN single point, 57 runs (spin-polarised): from 9 s (15 atoms, 288 k-points) to 71 s (30 atoms, 144 k-points) on 16 vCPUs (AMD EPYC), summing to 40 min.", "phonopy, phonon spectrum and thermal properties from given force constants (15 atoms): 2 s on 4 vCPUs (AMD EPYC).", "phonopy, phonon density of states from given force constants (15 atoms): 2 s on 4 vCPUs (AMD EPYC).", "phonopy, phonon dispersion from given force constants (15 atoms): 2 s on 4 vCPUs (AMD EPYC).", "Together these used 11 vCPU-hours."]}}